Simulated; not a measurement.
{"material": "amorphous Hf₅₆Y₄₄ oxide", "family": "amorphous high-κ oxides", "design": {"base": "Hf", "second": "Y", "second_percent": 44, "third": null, "third_percent": 0, "fourth": null, "fourth_percent": 0, "nitrogen": 0}, "nominal_atomic_percent": {"Hf": 20.14, "O": 64.03, "Y": 15.83}, "method": "One cell of this glass, which learned potentials quenched from the melt and DFT then relaxed. One cell's values scatter about the glass's. Springs kept the hot anions from pairing. So fast a quench leaves more disorder than a real glass has, and the composition may really crystallise or unmix. VASP then calculated the cells in r²SCAN+rVV10 at one k-point, without spin. A cell counts as relaxed if no force is over 0.15 eV/Å. A learned potential proposes how the ions follow a strain or a field, and directions in which it slides are pinned. That can leave one cell's modulus a fifth too high. The moduli are Voigt's averages, an upper bound. Neighbours are counted within 1.32 times the cation's usual distance to its three nearest anions, and their means are over the cations. The mean bond length averages each kind of bond's median. The formation energy is from the elements' crystals and molecules, whose runs had their own cutoff and k-meshes, with no correction. The electrons' responses are plain r²SCAN's. The spectrum is of independent electrons on a finer mesh, with the empty bands raised by HSE06's shift. Tauc's line is fitted where α is 30,000 to 200,000 per cm, and no gap is given where it ends well below the cells' lowest transitions. The index is at 633 nm, from ε∞ in a finite field, with that spectrum's dispersion.", "check_against_measurements": {"summary": "Against measurements on dense films and bulk glasses of oxides and oxynitrides, this method's mean error, and its root-mean-square error in a change, were: density 1% low and 5% (45 cases); Young's modulus 18% low and 21% (29 cases); index 1% high and 3% (34 cases); dielectric constant κ 3% low and 37% (76 cases); Tauc gap 13% low and 23% (31 cases, and 1 with no value). Over amorphous materials of all sorts, they were 1% high and 2% for 50 bond lengths, and 1% high and 13% for 53 coordination numbers. No formation energy or thermal conductivity was compared.", "properties": {"density": {"bar": "met", "least_change_taken_as_resolved": "12%"}, "Young's modulus": {"bar": "missed, with an error in a change of 21% (23% among films), against a bar of 11% and 64% for predicting no change", "least_change_taken_as_resolved": "26%"}, "refractive index": {"bar": "missed, with an error in a change of 4.1% among films, against a bar of 3.5% and 19% for predicting no change", "least_change_taken_as_resolved": "7%"}, "dielectric constant κ": {"bar": "missed, with an error in a change of 37% (45% among films), against a bar of 15% and 90% for predicting no change", "least_change_taken_as_resolved": "57%"}, "Tauc gap": {"bar": "missed, with an error in a change of 23%, against a bar of 9% and 39% for predicting no change", "least_change_taken_as_resolved": "26%"}, "mean bond length": {"bar": "missed, with an error in a change of 2.7% among films, against a bar of 2% and 22% for predicting no change", "least_change_taken_as_resolved": "4%"}, "mean coordination number": {"bar": "missed, with an error in a change of 13% (15% among films), against a bar of 10% and 69% for predicting no change", "least_change_taken_as_resolved": "17%"}}}, "atoms_in_the_cell": {"Hf": 20, "O": 64, "Y": 16}, "density_g_per_cm3": 7.623, "youngs_modulus_gpa": 130.07, "mean_coordination": 6.472, "mean_bond_length_angstrom": 2.199, "formation_energy_ev_per_atom": -3.813, "static_dielectric_constant": 19.154, "refractive_index": 2.044, "tauc_gap_ev": 5.491, "bulk_modulus_gpa": 110.718, "shear_modulus_gpa": 49.866, "electronic_dielectric_constant": 4.06, "hse06_gap_between_levels_at_gamma_ev": 5.541, "failures": [], "structure_from_the_learned_potential": {"cubic_cell_side_angstrom": 10.964, "positions_angstrom": {"Hf": [[3.588, 2.777, 10.719], [1.613, 4.214, 2.874], [5.909, 3.472, 7.547], [10.085, 6.907, 3.41], [9.245, 9.982, 4.246], [2.747, 4.317, 6.014], [7.962, 5.594, 9.287], [1.611, 7.298, 5.487], [6.136, 9.901, 4.141], [0.24, 4.569, 10.14], [3.155, 10.353, 6.031], [7.361, 5.169, 4.374], [9.187, 7.666, 6.978], [2.015, 7.192, 8.579], [6.176, 3.945, 1.345], [4.903, 6.177, 10.004], [1.814, 6.725, 0.965], [0.939, 1.273, 1.118], [5.518, 0.501, 8.692], [7.364, 8.93, 9.685]], "O": [[2.916, 3.38, 4.184], [5.977, 5.583, 2.64], [8.518, 7.286, 10.531], [2.43, 2.835, 1.538], [9.502, 5.916, 8.002], [9.179, 0.928, 5.372], [3.836, 0.152, 7.726], [7.285, 3.404, 3.03], [10.765, 10.915, 3.317], [9.81, 9.573, 6.24], [4.042, 7.28, 8.36], [7.666, 0.069, 3.205], [10.235, 0.854, 8.366], [2.673, 0.193, 1.769], [10.651, 3.547, 8.492], [7.781, 3.695, 8.415], [5.835, 7.838, 10.593], [2.338, 8.714, 6.863], [5.348, 0.786, 4.296], [5.096, 2.418, 9.335], [9.276, 9.175, 8.761], [2.188, 1.166, 10.295], [10.677, 2.508, 0.139], [0.511, 6.579, 10.081], [7.95, 9.555, 0.551], [9.239, 4.56, 10.589], [6.751, 5.404, 0.047], [2.832, 5.773, 2.386], [4.445, 4.515, 0.255], [0.232, 7.656, 7.228], [2.394, 0.295, 4.374], [5.1, 10.744, 10.55], [5.71, 8.621, 2.689], [2.089, 3.723, 9.731], [2.707, 8.353, 4.191], [9.054, 6.49, 5.296], [1.656, 5.682, 7.151], [3.88, 3.386, 7.213], [7.548, 0.47, 9.583], [2.922, 6.42, 10.311], [7.74, 2.563, 0.64], [2.737, 8.432, 1.299], [3.37, 6.116, 5.332], [0.658, 5.585, 4.345], [7.516, 9.473, 5.496], [1.031, 3.158, 6.18], [0.128, 8.348, 4.429], [6.369, 9.694, 8.041], [7.451, 7.381, 8.088], [5.088, 2.167, 1.357], [0.371, 10.409, 0.668], [1.399, 0.437, 6.712], [8.718, 8.35, 3.083], [8.85, 3.812, 5.084], [5.877, 5.357, 8.447], [8.692, 5.65, 2.624], [0.184, 2.659, 2.908], [4.787, 9.259, 5.517], [0.482, 4.963, 1.308], [6.192, 6.676, 5.067], [0.157, 7.685, 1.767], [1.469, 8.955, 9.517], [6.254, 3.897, 5.607], [6.619, 1.51, 7.093]], "Y": [[5.598, 7.731, 6.892], [0.372, 9.874, 7.806], [1.269, 2.071, 8.261], [4.429, 6.972, 3.584], [0.397, 1.408, 4.886], [7.255, 7.387, 1.503], [8.958, 2.31, 9.612], [3.733, 1.588, 3.109], [10.309, 8.628, 10.81], [1.486, 9.527, 2.848], [7.356, 2.029, 4.771], [6.871, 0.509, 0.881], [8.356, 10.935, 7.303], [10.297, 4.61, 6.448], [3.007, 10.044, 10.818], [9.374, 3.656, 1.781]]}}, "structure_relaxed_by_dft": {"cubic_cell_side_angstrom": 10.944, "positions_angstrom": {"Hf": [[3.572, 2.766, 10.703], [1.618, 4.214, 2.866], [5.9, 3.461, 7.541], [10.058, 6.899, 3.419], [9.257, 9.964, 4.243], [2.744, 4.311, 6.009], [7.938, 5.582, 9.273], [1.597, 7.289, 5.478], [6.149, 9.866, 4.132], [0.232, 4.567, 10.113], [3.158, 10.331, 6.007], [7.346, 5.157, 4.363], [9.163, 7.659, 6.987], [1.995, 7.178, 8.566], [6.162, 3.927, 1.332], [4.878, 6.164, 9.987], [1.805, 6.714, 0.961], [0.919, 1.28, 1.153], [5.514, 0.5, 8.679], [7.336, 8.91, 9.666]], "O": [[2.912, 3.369, 4.184], [5.964, 5.563, 2.641], [8.49, 7.269, 10.505], [2.429, 2.833, 1.536], [9.493, 5.916, 8.011], [9.171, 0.919, 5.35], [3.833, 0.13, 7.719], [7.272, 3.396, 3.019], [10.752, 10.913, 3.283], [9.812, 9.556, 6.224], [4.024, 7.27, 8.358], [7.655, 0.069, 3.197], [10.221, 0.85, 8.348], [2.656, 0.206, 1.756], [10.624, 3.533, 8.47], [7.78, 3.694, 8.379], [5.81, 7.826, 10.573], [2.338, 8.699, 6.845], [5.339, 0.77, 4.303], [5.099, 2.419, 9.321], [9.246, 9.141, 8.719], [2.196, 1.169, 10.266], [10.664, 2.512, 0.128], [0.495, 6.585, 10.071], [7.97, 9.528, 0.544], [9.213, 4.548, 10.57], [6.732, 5.395, 0.048], [2.829, 5.77, 2.388], [4.434, 4.503, 0.253], [0.235, 7.642, 7.214], [2.386, 0.291, 4.353], [5.104, 10.714, 10.537], [5.707, 8.601, 2.674], [2.082, 3.726, 9.714], [2.694, 8.338, 4.184], [9.041, 6.476, 5.296], [1.646, 5.673, 7.14], [3.866, 3.37, 7.214], [7.536, 0.444, 9.559], [2.899, 6.381, 10.286], [7.716, 2.557, 0.632], [2.733, 8.419, 1.283], [3.365, 6.111, 5.334], [0.653, 5.582, 4.322], [7.52, 9.457, 5.5], [1.03, 3.163, 6.171], [0.118, 8.357, 4.417], [6.351, 9.67, 8.013], [7.425, 7.353, 8.078], [5.072, 2.152, 1.347], [0.361, 10.396, 0.661], [1.411, 0.443, 6.688], [8.684, 8.336, 3.091], [8.838, 3.798, 5.057], [5.852, 5.338, 8.431], [8.68, 5.648, 2.61], [0.189, 2.647, 2.886], [4.781, 9.222, 5.486], [0.493, 4.947, 1.294], [6.194, 6.671, 5.057], [0.153, 7.671, 1.775], [1.465, 8.949, 9.496], [6.243, 3.895, 5.599], [6.604, 1.504, 7.082]], "Y": [[5.573, 7.714, 6.883], [0.378, 9.863, 7.79], [1.275, 2.063, 8.255], [4.421, 6.963, 3.585], [0.406, 1.42, 4.88], [7.245, 7.362, 1.501], [8.941, 2.303, 9.59], [3.733, 1.581, 3.109], [10.271, 8.623, 10.801], [1.486, 9.509, 2.832], [7.339, 2.02, 4.759], [6.865, 0.496, 0.894], [8.341, 10.911, 7.288], [10.264, 4.597, 6.452], [2.998, 10.038, 10.781], [9.355, 3.658, 1.781]]}}, "run_times": ["melt and quench on the learned potential PET-MAD-S 1.6 (with VASP's single points, to correct its pressure), 6 runs (100 to 103 atoms): 3,590 to 13,707 s each on 4 vCPUs (AMD EPYC, Intel Xeon).", "r²SCAN+rVV10 relaxation in VASP, 6 runs (100 to 103 atoms): 349 to 1,553 s each on 16 vCPUs (AMD EPYC, Intel Xeon).", "r²SCAN response to a field in VASP, 4 runs (100 to 103 atoms): 1,778 to 3,798 s each on 16 vCPUs (AMD EPYC).", "r²SCAN+rVV10 force constants in VASP, 4 runs (100 to 103 atoms): 570 to 1,374 s each on 16 vCPUs (AMD EPYC, Intel Xeon).", "r²SCAN+rVV10 elastic constants in VASP, 6 runs (100 to 103 atoms): 1,187 to 1,777 s each on 16 vCPUs (AMD EPYC, Intel Xeon).", "HSE06 levels in VASP, 4 runs (100 to 103 atoms): 174 to 510 s each on 16 vCPUs (AMD EPYC, Intel Xeon).", "r²SCAN optical spectrum in VASP, 4 runs (100 to 103 atoms): 530 to 1,240 s each on 16 vCPUs (AMD EPYC, Intel Xeon)."]}